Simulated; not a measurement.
{"formula": "KAuBr2Cl2", "space_group": "C2/c", "property": "band gap under pressure", "method": {"name": "r²SCAN+rVV10, from cells of slightly less and more volume with the shape and atoms relaxed, at 0 K", "program": "dft", "known_error": "In our tests of r²SCAN on nine mostly stiff crystals without moments, the gap's dE/d ln V was on average 1.0 eV from the measured one and its dE/dP 7 meV per GPa, though a soft crystal's error per GPa can be many times that."}, "notes": ["The slopes leave out spin–orbit coupling, which can change them.", "The remaining notes are on the crystal's structure and ground state.", "In our tests on compounds of Rh, Ir, Pd, Pt or Au with oxygen or a halogen, the gap in r²SCAN+rVV10 was typically 30 to 50% narrower than HSE06's, which may itself be too wide."], "caution": "Some of these results are doubtful; see the notes after them.", "values": {"gap_slope_with_pressure_meV_per_GPa": -71.6, "gap_slope_with_log_volume_eV": 1.2, "least_direct_gap_slope_with_log_volume_eV": 0.72, "hydrostatic_bulk_modulus_GPa": 16.8}, "structure": {"cell": {"a": 12.324, "b": 5.738, "c": 9.879, "beta": 102.29}, "sites": [["K", "4e", 0, 0.2254, 0.25], ["Au", "4c", 0.25, 0.25, 0], ["Br", "8f", 0.2341, 0.0786, 0.6544], ["Cl", "8f", 0.0594, 0.2611, 0.9325]], "relaxed_in": "r²SCAN+rVV10", "starting_structure": "a calculated one, made by putting other elements into a structure from the Materials Project or the Crystallography Open Database and relaxing it with the learned potential PET-OMat"}, "ground_state": {"method": "r²SCAN+rVV10", "program": "dft", "energy_above_hull_meV_per_atom": 0, "band_gap_eV": 1.59, "band_gap_with_spin_orbit_eV": 1.56, "magnetic_order": "none"}, "notes_on_the_results": {"notes": ["With 2% less and more volume (steps of 0.02 in ln V), and the shape and atoms relaxed, the pressure changes by +0.36 and −0.31 GPa, which is a bulk modulus of 16.8 GPa. Each 1% of volume changes a by 0.33%, b by 0.40% and c by 0.28%, and the angles too.", "The r²SCAN+rVV10 gap changes by −24 meV when squeezed and by +24 meV when stretched, so dE/d ln V is 1.20 eV and dE/dP is −71.6 meV per GPa.", "The least direct gap changes by −14 meV when squeezed and by +15 meV when stretched, so its dE/d ln V is 0.72 eV and its dE/dP is −42.8 meV per GPa.", "A slope of under 1 eV in the volume is within the method's error, so even its sign is unsure."]}, "run_times": {"this_property": ["r²SCAN+rVV10 relaxation in a fixed cell, 9 runs (12 atoms, 120 k-points): from 10 s (1 step) to 27 s (4 steps) on 16 vCPUs (Intel Xeon), summing to 2.4 min.", "r²SCAN+rVV10 single point with band energies, 3 runs (12 atoms, 30 k-points, bands at 43 k-points): 7 to 8 s each on 16 vCPUs (Intel Xeon), summing to 22 s.", "Together these used 45 vCPU-minutes."]}}